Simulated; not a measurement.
{"formula": "SrNi2Sn", "space_group": "R-3m", "property": "electric field gradients and quadrupole couplings", "method": {"name": "r²SCAN", "program": "our DFT code", "known_error": "In our tests on 74 crystals, 83 quadrupole couplings of various elements lay typically 10% from the measured ones, and within 25% four times in five, though small ones can be far off."}, "notes": ["The gradients are for atoms at rest. Vzz is the tensor's principal value of largest size. A coupling is the size of eQVzz/h, for the isotope's tabulated quadrupole moment Q (Stone, IAEA, INDC(NDS)-0833, 2021).", "Spin–orbit coupling is left out, which can move the gradients at and beside Sn. In our tests it moved some heavy elements' by next to nothing, and Bi's in Bi₂Se₃ by over half.", "The gradient at Ni is less sure than the known error says. In our repeats of gradients over 0.3 × 10²¹ V/m² that passed our other checks, our DFT code's and VASP's sizes differed by over a quarter at 17 of 48 sites of Ni and 12 of 44 of Ir, against 4% of all others."], "caution": "Some of these results are doubtful; see the notes after them.", "values": {"sites": {"Sr": {"Vzz_1e21_V_per_m2": -8.3, "asymmetry": 0.0, "isotope": "87Sr", "quadrupole_coupling_size_MHz": 61.2, "highest_NQR_line_MHz": 10.2}, "Ni": {"Vzz_1e21_V_per_m2": 3.33, "asymmetry": 0.0, "Vzz_axis": "along c", "isotope": "61Ni", "quadrupole_coupling_size_MHz": 13.1, "highest_NQR_line_MHz": 6.53}, "Sn": {"Vzz_1e21_V_per_m2": 22.2, "asymmetry": 0.0}}}, "structure": {"cell": {"a": 4.349, "c": 15.788}, "sites": [["Sr", "3a", 0, 0, 0], ["Ni", "6c", 0, 0, 0.1867], ["Sn", "3b", 0, 0, 0.5]], "relaxed_in": "r²SCAN", "starting_structure": "a calculated one from the Alexandria database"}, "ground_state": {"method": "r²SCAN", "program": "our DFT code", "energy_above_hull_meV_per_atom": 76, "magnetic_order": "none"}, "notes_on_the_results": {"notes": ["By Löwdin's projections, Ni's d orbitals hold 8.97 electrons, and dxy + dx²−y² − (dxz + dyz)/2 − dz² is −0.15, with z along the axis of Vzz. These counts move charge from anions to cations, so they compare only between sites with like neighbours, and to about 0.03 electron. A positive imbalance makes Vzz more positive, but uneven p orbitals, which aren't counted, often outweigh it.", "At Sr and Sn, a coarser mesh of k-points may change the gradient by up to a quarter, or by 0.04 × 10²¹ V/m² where it is small."]}, "run_times": {"this_property": ["Our DFT code, r²SCAN single point with electric field gradients, 2 runs (4 atoms): 10 s (5,324 k-points) and 26 s (16,000 k-points) on 16 vCPUs (AMD EPYC).", "Our DFT code, r²SCAN single point (4 atoms, 2,560 k-points): 27 s on 4 vCPUs (AMD EPYC).", "Together these used 11 vCPU-minutes."]}}